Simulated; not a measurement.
{"formula": "Ba3TaO6", "space_group": "C2/m", "property": "Bader charges", "method": {"name": "r²SCAN, with Bader's analysis of the density", "program": "our DFT code", "known_error": "In our tests on over 100 crystals, our DFT code's and VASP's mean charges of an element differed by 0.01 e in the median, and by about 0.3 e at most, in perchlorates, where our DFT code's match a calculation with all the electrons."}, "notes": ["Sites are numbered by element in the order of the structure's list, and are given only where an element's atoms differ by 0.05 e or more.", "A Bader charge is not an oxidation state: in a salt it's usually smaller, and in an alloy it also counts how the atoms share the space.", "Our own script averages the atoms' charges, and gives any maximum of the density on a bond between two like atoms of a non-metal or metalloid to those atoms.", "Electrons between the atoms, as in an electride, count as an atom's unless the density has a maximum there.", "The values leave out spin–orbit coupling.", "The remaining notes are on the crystal's structure and ground state.", "Without a U, r²SCAN can turn an insulating oxide or halide with moments into a metal.", "r²SCAN can give a metal moments that are too large, or that the real one lacks, and can choose the wrong order."], "caution": "The crystal's structure or ground state is in some doubt; see the notes after the results.", "structure": {"cell": {"a": 10.619, "b": 6.17, "c": 6.361, "beta": 122.88}, "sites": [["Ba", "2a", 0, 0, 0], ["Ba", "4i", 0.2412, 0, 0.7218], ["Ta", "2d", 0, 0.5, 0.5], ["O", "4i", 0.2928, 0, 0.1888], ["O", "8j", 0.064, 0.2738, 0.3538]], "relaxed_in": "r²SCAN", "starting_structure": "a calculated one from the Alexandria database"}, "values": {"mean_charges_e": {"Ba": 1.58, "Ta": 3.0, "O": -1.29}, "charges_of_unlike_sites_e": {"O1": -1.24, "O2": -1.31}, "mean_basin_volumes_Å3": {"Ba": 24.3, "Ta": 9.0, "O": 15.5}}, "ground_state": {"method": "r²SCAN", "program": "our DFT code", "energy_above_hull_meV_per_atom": 104, "magnetic_order": "ferromagnetic", "kind_of_order_is_decided_in_this_method": false}, "notes_on_the_results": {"notes": ["The remaining notes are on the crystal's structure and ground state.", "The magnetic order is undecided, since the lowest states are too close to rank with confidence."]}, "run_times": {"this_property": ["Our DFT code, r²SCAN single point with Bader charges (10 atoms, 8×8×8 k-mesh, spin-polarised): 37 s on 16 vCPUs (AMD EPYC)."]}}